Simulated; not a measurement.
{"formula": "La3YBi2", "space_group": "P-4m2", "property": "electric field gradients and quadrupole couplings", "method": {"name": "r²SCAN+rVV10", "program": "dft", "known_error": "In our tests on 74 crystals, none a known magnet or with a U, 83 quadrupole couplings lay typically 10% from the measured ones, but small ones can be far off, and in four salts with nearly degenerate d orbitals Fe's Mössbauer splittings were mostly 1.6 to 3 times too large."}, "notes": ["The gradients are for atoms at rest. Vzz is the tensor's principal value of largest size. A coupling is the size of eQVzz/h, for the isotope's tabulated quadrupole moment Q (Stone, IAEA, INDC(NDS)-0833, 2021, and for Bi arXiv:2503.19488). A site's number counts its element's sites in the structure's order. The gradients are calculated with harder PAW data than usual, which can change the gradients at elements other than Bi by about a tenth.", "Spin–orbit coupling is left out, which can move the gradients at and beside Bi. In our tests it moved some heavy elements' by next to nothing, and Bi's in Bi₂Se₃ by over half.", "The gradients are those of the magnetic state, whose order, uneven filling of the orbitals or slight distortion can give a site a gradient or an asymmetry that the structure's symmetry forbids. Where it makes a site's atoms differ, the largest is given. An NQR line leaves out the hyperfine field of that order, which would split it."], "caution": "Some of these results are doubtful; see the notes after them.", "values": {"sites": {"La1": {"Vzz_1e21_V_per_m2": -11.8, "asymmetry": 0.0, "isotope": "139La", "quadrupole_coupling_size_MHz": 58.6, "highest_NQR_line_MHz": 12.5}, "La2": {"Vzz_1e21_V_per_m2": null}, "Y": {"Vzz_1e21_V_per_m2": -4.89, "asymmetry": 0.0}, "Bi": {"Vzz_1e21_V_per_m2": -8.16, "asymmetry": 0.07, "Vzz_axis": "at right angles to c", "isotope": "209Bi", "quadrupole_coupling_size_MHz": 83.3, "highest_NQR_line_MHz": 13.9}}}, "structure": {"cell": {"a": 4.69, "c": 9.154}, "sites": [["La", "1a", 0, 0, 0], ["La", "2g", 0, 0.5, 0.357], ["Y", "1b", 0.5, 0.5, 0], ["Bi", "2g", 0, 0.5, 0.7293]], "relaxed_in": "r²SCAN+rVV10", "starting_structure": "a calculated one from the Alexandria database"}, "ground_state": {"method": "r²SCAN+rVV10", "program": "dft", "energy_above_hull_meV_per_atom": 44, "magnetic_order": "ferrimagnetic", "kind_of_order_is_decided_in_this_method": false}, "notes_on_the_results": {"notes": ["In 10²¹ V/m², Vzz comes out as −3.18 (asymmetry 0.41) at La2. That isn't given as a value, since it changes much with the k-points.", "Among the atoms of Bi, Vzz lies along 2 different directions.", "By Löwdin's projections, Bi's p orbital along the axis of Vzz holds 1.26 electrons, and the two across it 1.26 each on average. These counts move charge from anions to cations, so they compare only between sites with like neighbours, and to about 0.03 electron. In our tests an imbalance of under 0.2 electron followed the gradient poorly.", "At La1 and Y, a coarser mesh of k-points may change the gradient by up to a quarter, or by 0.04 × 10²¹ V/m² where it is small.", "The remaining notes are on the crystal's structure and ground state.", "The magnetic order is undecided, since the lowest states are too close to rank with confidence. DFT often gives a metal weak moments that the real one lacks, so this one's may not be real."]}, "run_times": {"this_property": ["r²SCAN+rVV10 single point with electric field gradients, 2 runs (6 atoms, spin-polarised, 800 eV cutoff): 6.1 min (1,960 k-points) and 6.4 min (968 k-points) on 16 vCPUs (AMD EPYC).", "r²SCAN+rVV10 single point, 2 runs (6 atoms, 432 k-points, spin-polarised): 2.4 to 7.2 min each on 4 vCPUs (AMD EPYC).", "Together these used 4.0 vCPU-hours."]}}